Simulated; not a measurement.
{"formula": "HfIrSn", "space_group": "P-62m", "property": "Mössbauer parameters", "of": {"nucleus": "119Sn"}, "method": {"name": "r²SCAN", "program": "dft", "known_error": "In our tests its isomer shifts missed 27 measured ones by 0.12 mm/s on average, and its splittings were typically a quarter off, and too large for tin(II)."}, "notes": ["The parameters are for atoms at rest. Velocities are for the γ ray of 23.87 keV. The splitting has the sign of eQVzz, for the excited level's tabulated quadrupole moment Q of −132 mb (Stone, IAEA, INDC(NDS)-0833, 2021).", "The isomer shift is against CaSnO₃ or SnO₂, from the density at the nucleus by a straight line that is fitted to the measured shifts of 27 sites. How well it ranks similar crystals hasn't been tested.", "Spin–orbit coupling is left out, which can move the gradients at and beside Hf, Ir and Sn. In our tests it moved some heavy elements' by next to nothing, and Bi's in Bi₂Se₃ by over half.", "The remaining notes are on the crystal's structure and ground state.", "A real form can lie above another if it is made at high pressure or temperature. DFT can also misrank two forms, as r²SCAN puts rutile above anatase, and hcp Co above bcc."], "structure": {"cell": {"a": 7.302, "c": 3.697}, "sites": [["Hf", "3f", 0.3945, 0, 0], ["Ir", "1a", 0, 0, 0], ["Ir", "2d", "1/3", "2/3", 0.5], ["Sn", "3g", 0.7326, 0, 0.5]], "relaxed_in": "r²SCAN", "starting_structure": "a calculated one from the Materials Project"}, "values": {"sites": {"Sn": {"isomer_shift_mm_per_s": 1.36, "quadrupole_splitting_mm_per_s": 0.27, "Vzz_1e21_V_per_m2": -3.2, "asymmetry": 0.21, "Vzz_axis": "at right angles to c"}}}, "ground_state": {"method": "r²SCAN", "program": "dft", "energy_above_hull_meV_per_atom": 43, "magnetic_order": "none"}, "notes_on_the_results": {"notes": ["By Löwdin's projections, Sn's valence shell holds 1.28 s and 3.02 p electrons, of which the p orbital along the axis of Vzz holds 1.06 electrons, and the two across it 0.98 each on average. These counts move charge from anions to cations, so they compare only between sites with like neighbours, and to about 0.03 electron. In our tests an imbalance of under 0.2 electron followed the gradient poorly. In a few test crystals an s electron was worth about +3.6 mm/s of shift, and a p electron −0.4.", "The remaining notes are on the crystal's structure and ground state.", "The crystal lies 43 meV per atom above another structure of this formula, one from OQMD in space group F-43m."]}, "run_times": {"this_property": ["r²SCAN single point with electric field gradients (9 atoms, 2,662 k-points): 25 s on 16 vCPUs (AMD EPYC).", "r²SCAN single point with electric field gradients (9 atoms, 1,377 k-points): 42 s on 4 vCPUs (AMD EPYC).", "r²SCAN single point (9 atoms, 637 k-points): 25 s on 4 vCPUs (AMD EPYC).", "Together these used 11 vCPU-minutes."]}}